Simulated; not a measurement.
{"formula": "BaAgIn4", "space_group": "Cmcm", "property": "optical response and colour of a metal", "method": {"name": "r²SCAN", "program": "dft", "known_error": "In our tests on 21 metals, its reflectance near 633 nm missed the measured one by 4 percentage points in the median, but by 19 to 28 in copper, TiN and AuAl₂, and in an earlier test by 38 in VN."}, "notes": ["The spectrum is that of independent particles, without local fields or spin–orbit coupling. The free electrons' damping isn't calculated, but taken as 0.1 eV. The transitions between bands are smeared by 0.1 eV, and their lifetimes, which would smooth peaks and dips, are left out.", "A reflectance is a flat surface's at normal incidence, and the colour is that of its mirror reflection in daylight. They and ε are means over polarisations. The film is free-standing and has that mean ε, and the sunlight is AM1.5G. The sphere is far smaller than the wavelength, and a value for a range is a mean over photon energy.", "The lowest plasmon is taken as the first energy at which ε₁ rises through zero with an ε₂ under 2, or under 5 if that zero is sharp. The strongest peak of energy loss can lie far higher. Over 8 eV ε₁ often grazes zero, so the plasmon can be many eV wide, and another zero could have counted. Its energy hasn't been tested against measurement."], "values": {"unscreened_plasma_energy_of_free_electrons_eV": 4.35, "least_unscreened_plasma_energy_over_polarisations_eV": 4.0, "polarisation_of_plasmon_and_onset": "along a", "lowest_plasmon_eV": 10.68, "interband_onset_eV": null, "reflectance_percent": {"450 nm": 66, "550 nm": 69, "633 nm": 73, "650 nm": 74}, "permittivity_at_633_nm": {"ε1": -17, "ε2": 18}, "interband_ε2": {"0.5 eV": 111, "0.75 eV": 77, "1 eV": 61, "1.25 eV": 46, "1.5 eV": 31, "2 eV": 17, "3 eV": 9.8, "5 eV": 3.4}, "plasmonic_quality_−ε1/ε2_at_633_nm": 0.96, "colour_CIELAB": {"L*": 87, "a*": 1, "b*": 3, "C*": 3}, "sunlight_absorbed_by_an_opaque_piece_percent": 27, "daylight_through_a_10_nm_film_percent": 24, "width_of_hyperbolic_range_eV": 0.0, "absorption_of_a_small_sphere_in_water_um2_per_um3": {"400 to 700 nm": 15, "700 to 1350 nm": 3.1}, "mean_interband_ε2_from_800_to_2500_nm": 62}, "structure": {"cell": {"a": 4.796, "b": 17.776, "c": 7.67}, "sites": [["Ba", "4c", 0, 0.3785, 0.25], ["Ag", "4c", 0, 0.7262, 0.25], ["In", "4a", 0, 0, 0], ["In", "4c", 0, 0.5691, 0.25], ["In", "8f", 0, 0.1809, 0.0548]], "relaxed_in": "r²SCAN", "starting_structure": "a calculated one from the Alexandria database"}, "ground_state": {"method": "r²SCAN", "program": "dft", "energy_above_hull_meV_per_atom": 56, "magnetic_order": "none"}, "notes_on_the_results": {"notes": ["The free electrons' plasma energy is 4.35 eV (4.9 along a, 4.0 along b and 4.1 along c). The plasmon is given for light polarised along a, where the crystal conducts best. With the transitions between bands, the lowest plasmon lies at 10.68 eV, where that polarisation's ε₁ rises through zero and ε₂, with the free electrons' part, is 0.47.", "For light polarised along a, the ε₂ of the transitions between bands is already over 1 at 0.3 eV, the lowest energy that is looked at, so no onset is given. A clear window, in which it stays under 1 just above the plasmon, is looked for only where the plasmon lies under 5 eV.", "At 633 nm, depending on the polarisation, it reflects 75% along a, 77% along b and 67% along c, a contrast of 10 points.", "The absorption of a small sphere of it in water has no strong, clear peak between 0.5 and 5 eV, but rises to 156 μm² per μm³ by 5 eV. The sphere's plasmon needs ε₁ near −3.5 and a small ε₂."]}, "run_times": {"this_property": ["r²SCAN single point with independent-particle optics (12 atoms, 200 k-points, 100 empty bands, k·p interpolation between the k-points): 60 min on 4 vCPUs (AMD EPYC)."]}}